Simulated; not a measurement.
{"formula": "V3AuC", "space_group": "Pm-3m", "property": "magnetocrystalline anisotropy and orbital moments", "method": {"name": "r²SCAN with spin–orbit coupling, in the projected form, by second variation, summed by tetrahedra, without the spins' canting", "program": "dft", "known_error": "On 20 ferromagnetic metals in our tests, given their measured structures and orders, it had the measured easy direction for 16 and the anisotropy constant within a factor of two for 10, but another order can reverse its sign. r²SCAN has no unique form for spins that can tilt. On 60 random magnets with small cells, in the DFT code but with smearing, older PAW data and coarser k-meshes, the spin–orbit part in its multicollinear form, which we trust less, differed from the projected form's by a median of 21%, and had the other sign for 6."}, "notes": ["With so heavy an element, second variation can be a third off a self-consistent result.", "The anisotropy is for 0 K, and includes the dipolar energy. We haven't tested the orbital moments against measurements.", "The remaining notes are on the crystal's structure and ground state.", "r²SCAN can give a metal moments that are too large, or that the real one lacks, and can choose the wrong order."], "caution": "The crystal's structure or ground state is in some doubt; see the notes after the results.", "values": {"anisotropy_constant_MJ_per_m3": 0.55, "anisotropy_energy_meV_per_magnetic_atom": 0.074, "easy_axis": "c", "direction_is_clear_of_the_k_point_error": true, "orbital_moments_μB": {"spins along c": {"V": -0.01, "Au": 0.006}, "spins along a": {"V": -0.01, "Au": 0.006}}}, "structure": {"cell": {"a": 4.013}, "sites": [["V", "3c", 0, 0.5, 0.5], ["Au", "1a", 0, 0, 0], ["C", "1b", 0.5, 0.5, 0.5]], "relaxed_in": "r²SCAN", "starting_structure": "a calculated one from the Alexandria database"}, "ground_state": {"method": "r²SCAN", "program": "dft", "energy_above_hull_meV_per_atom": 23, "magnetic_order": "antiferromagnetic"}, "notes_on_the_results": {"notes": ["In the calculated order, spins are opposed in 2/3 of the V–V pairs at 2.84 Å and in 1/3 at 4.01 Å. The real crystal's pattern can be another.", "Spin–orbit coupling is added to the collinear state by second variation. In r²SCAN the spin moments within atomic spheres are V ±0.98 and ±0.81 μB.", "The easy axis is c. Spins at right angles to it, along a, cost 0.074 meV per magnetic atom more, so K = 0.55 MJ/m³, to within about 0.05 from the k-points and how they are summed. The order has less symmetry than the crystal, and this is for the domain whose spins are reversed by the shortest step along c and kept by that along a.", "In meV per magnetic atom, the energy along a less that along c is made of +0.084 from spin–orbit coupling in second variation with smearing, −0.010 from removing the smearing and −0.001 from the dipolar fields between the atoms (without a sample's shape). Half the change in each element's spin–orbit energy is V +0.028, Au +0.047, C +0.000. That splits what two elements cause together equally between them, and would add up to the first part if second order were exact.", "Orbital moments are means over a site's atoms, projected on orthogonalised (Löwdin) atomic orbitals, in second variation, and positive where parallel to the atom's spin.", "The dipolar part is summed over the spin density of the run without spin–orbit coupling. It leaves out each atom's field on itself, taking an atom to be all the points that lie nearest to it. With touching spheres as the atoms, it would be +0.000 meV per magnetic atom, in place of −0.001.", "In its projected form, r²SCAN sees the spin density only along the direction that is being tested, so a tilt of the spins away from that direction has no exchange field. Symmetry lets the spins cant when they lie along some of these directions. The projected form leaves out the energy of that canting, which can exceed the whole anisotropy, and reverse its sign.", "The finest k-mesh has 3,240 points. The directions' energies are summed on it by tetrahedra, which have no smearing but converge more slowly with the k-mesh. The density, the spin and orbital moments and the elements' shares have a Gaussian smearing of 0.1 eV. The PAW data and the cutoff, of 462 eV, are the defaults of the DFT code.", "The remaining notes are on the crystal's structure and ground state.", "In its magnetic order, a distortion shifts atoms by up to 0.01 Å, which is averaged out in the structure that is given."]}, "run_times": {"this_property": ["r²SCAN single point (10 atoms, 405 k-points, spin-polarised): 24 s on 4 vCPUs (Intel Xeon).", "NumPy and SciPy, dipolar sum over the spin density: 4 s on 4 vCPUs (Intel Xeon).", "r²SCAN single point with force-theorem magnetic anisotropy, continued from the converged state (10 atoms, 405 k-points, 3,240-point k-mesh for the non-self-consistent bands, spin-polarised): 3.5 min on 4 vCPUs (Intel Xeon).", "Together these used 16 vCPU-minutes."]}}